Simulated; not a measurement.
{"formula": "Ba(BF4)2", "space_group": "C2/m", "property": "Seebeck coefficient against doping and temperature", "of": {"carriers": "holes"}, "method": {"name": "Boltzmann equation at a constant relaxation time, on r²SCAN's bands with spin–orbit coupling", "program": "The DFT code and BoltzTraP2 26.3.1"}, "notes": ["BoltzTraP2 interpolated the bands from 149 k-points that symmetry leaves distinct, and misses further points near the edges by about 1 meV.", "Each mass is that of one parabolic band with as many holes and the same conductivity or Seebeck coefficient.", "The values without an axis are for grains of all orientations side by side. In so low a symmetry the axes are the conductivity's principal ones, which are found anew at each doping and temperature.", "While one sign of carrier conducts, the coefficient depends on how the relaxation time changes with energy, and not on its length. The second set of values has scattering in proportion to the density of states, which in doped crystals missed measurements by more, nearly always falling short, and sometimes had the wrong sign.", "Doping only moves the Fermi level in the static crystal's bands, which is crude at 10²¹ per cm³. Phonon drag and polarons are left out, and whether the crystal can be so doped or so heated isn't calculated.", "The remaining notes are on the crystal's structure and ground state.", "The gap of a halide in r²SCAN is typically 25 to 35% too narrow, by our tests."], "caution": "Some of these results are doubtful; see the notes after them.", "structure": {"cell": {"a": 12.531, "b": 5.024, "c": 4.746, "beta": 111.95}, "sites": [["Ba", "2a", 0, 0, 0], ["B", "4i", 0.3481, 0, 0.2873], ["F", "4i", 0.2293, 0, 0.1421], ["F", "4i", 0.4004, 0, 0.0686], ["F", "8j", 0.1153, 0.2711, 0.5345]], "relaxed_in": "r²SCAN", "starting_structure": "a measured one from the Crystallography Open Database"}, "values": {"net_doping_per_cm3": [1e+18, 1e+19, 1e+20, 1e+21], "seebeck_coefficient_microvolt_per_K": {"300 K": [800, 601, 403, 205], "600 K": [879, 680, 482, 286], "900 K": [933, 735, 537, 340]}, "seebeck_coefficient_with_scattering_by_density_of_states_microvolt_per_K": {"300 K": [766, 567, 369, 174], "600 K": [847, 649, 450, 254], "900 K": [910, 712, 513, 318]}, "seebeck_coefficient_by_axis_microvolt_per_K": {"best conducting": {"300 K": [794, 596, 397, 197], "600 K": [870, 671, 473, 277], "900 K": [932, 734, 536, 340]}, "second": {"300 K": [802, 604, 406, 210], "600 K": [875, 677, 478, 281], "900 K": [916, 718, 519, 322]}, "third": {"300 K": [844, 646, 448, 258], "600 K": [943, 745, 547, 350], "900 K": [977, 779, 580, 382]}}, "conductivity_over_relaxation_time_1e18_per_ohm_m_s": {"300 K": [0.0017, 0.017, 0.17, 1.5], "600 K": [0.001, 0.01, 0.1, 0.96], "900 K": [0.00078, 0.0078, 0.078, 0.76]}, "conductivity_over_relaxation_time_by_axis_1e18_per_ohm_m_s": {"best conducting": {"300 K": [0.0032, 0.032, 0.31, 2.9], "600 K": [0.0018, 0.018, 0.18, 1.7], "900 K": [0.0013, 0.013, 0.13, 1.3]}, "second": {"300 K": [0.0015, 0.015, 0.15, 1.4], "600 K": [0.00095, 0.0095, 0.095, 0.91], "900 K": [0.0007, 0.007, 0.07, 0.68]}, "third": {"300 K": [0.00031, 0.0031, 0.031, 0.3], "600 K": [0.00031, 0.0031, 0.031, 0.31], "900 K": [0.00031, 0.0031, 0.031, 0.31]}}, "fermi_level_below_the_valence_band_top_eV": {"300 K": [-0.19, -0.13, -0.07, -0.01], "600 K": [-0.44, -0.32, -0.2, -0.08], "900 K": [-0.7, -0.52, -0.34, -0.16]}, "conductivity_mass_in_electron_masses": {"300 K": [17, 17, 17, 18], "600 K": [28, 28, 28, 29], "900 K": [36, 36, 36, 37]}, "seebeck_mass_in_electron_masses": {"300 K": [11, 11, 11, 10], "600 K": [9.9, 9.9, 9.9, 9.8], "900 K": [10, 10, 10, 10]}, "highest_power_factor_over_relaxation_time_1e10_W_per_m_K2_s": {"300 K": 6.5, "600 K": 7.8, "900 K": 8.8}, "doping_at_that_power_factor_per_cm3": {"300 K": 1e+21, "600 K": 1e+21, "900 K": 1e+21}, "seebeck_coefficient_at_that_power_factor_microvolt_per_K": {"300 K": 205, "600 K": 286, "900 K": 340}, "gap_of_these_bands_eV": 9.17}, "ground_state": {"method": "r²SCAN", "program": "dft", "energy_above_hull_meV_per_atom": 0, "magnetic_order": "none"}, "notes_on_the_results": {"notes": ["The holes are so heavy that they may hop rather than move in bands, which the calculation assumes.", "The bands have a gap of 9.17 eV, against a gap of 9.16 eV without spin–orbit coupling.", "Within 0.3 eV of their top, the valence bands have maxima at the zone-boundary point k = (0, 0, 0.5) (one valley), at the zone-boundary point k = (1, 0, 0) (one valley, 0.11 eV lower), at a point near k = (0, 0.17, 0.5) (2 valleys, 0.13 eV lower), at the zone-boundary point k = (1, 0, 0) (one valley, 0.14 eV lower) and further off at other points. Here k is in the reciprocal axes of the conventional cell. Valleys with a barrier of under 15 meV between them count as one.", "The highest power factor is sought among the dopings of 10¹⁷ to 10²¹ per cm³ that give the coefficient the carriers' own sign, and leave the Fermi level within 0.5 eV of the gap. At 300, 600 and 900 K it is still rising at one of those limits."], "on_the_method": {"known_error": "In our only tests with gaps over 1 eV in r²SCAN, on three oxides and TiCoSb, whose gaps reach 2.2 eV, it fell short of all 14 measured coefficients, typically by a third."}}, "run_times": {"this_property": ["r²SCAN+SOC single point with band energies, 3 runs (11 atoms, 64 k-points): from 10 s (bands at 78 k-points) to 15 s (bands at 93 k-points) on 16 vCPUs (AMD EPYC), summing to 35 s.", "BoltzTraP2, band interpolation and Boltzmann transport (11 atoms, 12 bands, 149 irreducible k-points): 8 s on 4 vCPUs (Intel Xeon).", "BoltzTraP2, band interpolation and search for valleys (11 atoms, 12 bands, 149 irreducible k-points): 3 s on 4 vCPUs (Intel Xeon).", "Together these used 10 vCPU-minutes."]}}